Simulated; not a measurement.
{"step": "cyclo[CH(SiI2)CHCHCHCH]* → cyclo[CH(SiI)CHCHCHCH]* + I*", "face": "Mo₃Si(110)", "about": "Part of a network of reactions for the thermal atomic layer deposition of Mo3Si on itself. The slab was cut from the crystal at rev-vdW-DF2's lattice (a = 4.891 Å), and is 6.7 Å thick, with its lowest 44% of atoms held and Si outermost. In rev-vdW-DF2 it had the lowest surface energy of 15 endings of 5 low-index faces that aren't polar, each in its smallest cell, at chemical potentials midway between those of the film's equilibria with its two neighbouring solids. In rev-vdW-DF2's tests of this slab with Cl, CO and an adatom, a finer k-mesh than the energies' moved an energy of adsorption by up to 0.008 eV (0.5%), a wider cell (where the site was the same) by 0.005 eV (0.3%), and more held layers by 0.05 eV (3.1%), where the percentages are of those energies' mean size.", "method": "Plane-wave PAW DFT in our DFT code. rev-vdW-DF2 made the structures and vibrations, from starts that learned potentials proposed, and r²SCAN+rVV10, optB88-vdW and RPBE are single points on those structures. optB88-vdW is close kin to rev-vdW-DF2, so their agreement shows little, and RPBE has no dispersion, so it binds large fragments too weakly. A star marks what is adsorbed. Each fragment is alone in its cell on a clean face, where a film that grows is crowded and rough. Energies are electronic, with no zero-point energy unless they say so. The slab is Mo48Si24, with its lowest 32 atoms held, in a cell of 1.35 nm² by 25 Å, with a dipole correction. Its k-mesh is 2×2 shifted for structures and 3×3 shifted for energies, which are extrapolated from a Gaussian smearing of 0.2 eV. Each energy had a search for lower electronic states. rev-vdW-DF2's also tested for a magnet, and the other methods have spin only where it found one. Wavenumbers are with the slab held still, so by the reduced mass the stretch of a bond to one of its atoms is too low, by up to about half where that atom is much the lighter. Reactants and products are each at their lowest found, and apart, from runs that aren't among those timed here. Atoms count as bonded within 1.22 times the sum of their covalent radii plus 0.1 Å, and hollows of different stacking aren't told apart.", "search": "The learned potential PET-MAD began 18 scans and 40 guesses with the bonds half made, and refined the lowest, which it also tried at 24 other places. Another learned potential climbed from 32 copies of the lowest tops. A second search began from a low pose of cyclo[CH(SiI2)CHCHCHCH]* that DFT had relaxed. DFT tried 5 of the lowest paths, and a lower one may exist. Moves between sites and conformers are taken to be faster than the step. One calculator jumped between all these structures, which is the likely cause of any warning on its trajectory's energy.", "known_errors": ["Against 15 barriers of small molecules on Ru, Rh, Ir and NiAl, derived from measurements (three are those of functionals that match molecular beams, one of them RPBE), the mean absolute error was 0.41 eV (46% of the mean size) in rev-vdW-DF2, 0.50 (55%) in r²SCAN+rVV10, 0.35 (39%) in optB88-vdW and 0.16 (18%) in RPBE. On average rev-vdW-DF2 put the 7 from the gas 0.56 eV (77%) too low, the 5 splittings on the surface 0.29 eV (31%) too low and the 3 recombinations 0.28 eV (22%) too high. In rev-vdW-DF2, 29 differences between them of over 0.2 eV (0.87 on average) were 58% off, and 86% had the right sign. So rev-vdW-DF2 missed our pass mark (0.2 eV and 25%, with differences under 50% off and 85% right in sign). RPBE met it. Trends between faces are barely tested. No measured case had a halogen, a precursor or a large ligand, or was on Mo or a silicide.", "A random 162 steps were searched again on PET-MAD alone, about three times as hard and from another seed. In rev-vdW-DF2 its top was over 0.1 eV lower (about 14% of a typical barrier) in 24, and that much higher in 11. Only 10 of the lower ones were converged saddles that lead to the products, and those were at most 0.5 eV lower.", "As a test of the program alone, VASP made r²SCAN+rVV10 single points on the same structures for 1099 steps of smaller fragments without spin. Its barriers differed from our DFT code's by a mean 0.004 eV (0.6% of their mean size), and by at most 0.03."], "outcome": "The top is a saddle that was converged on DFT's forces, with a negative curvature along its mode. DFT relaxations from its two sides gave the structures before and after it. Those could stop at 0.05 eV/Å, so either may be a shelf and no true minimum.", "reaction_energy_eV": {"rev-vdW-DF2": 0.18, "r²SCAN+rVV10": 0.14, "optB88-vdW": 0.21, "RPBE": 0.04, "range": "0.17 eV, 119% of their mean size (0.07 eV without RPBE)", "signs": "agree"}, "in_rev-vdW-DF2": {"apart": {"cyclo[CH(SiI2)CHCHCHCH]*": "I to 1 Mo; Si to 1 Mo and 1 Si; C to 1 Mo (×2); C to 1 Mo and 1 Si; C to 1 Si", "I*": "I to 1 Mo and 1 Si", "cyclo[CH(SiI)CHCHCHCH]*": "Si to 1 Mo and 1 Si; C to 1 Mo (×2); C to 1 Mo and 1 Si; C to 1 Si"}, "along_the_path": {"before": {"eV_against_the_top_on_the_structures_mesh": -0.33, "parting_Si2–I3_Å": 2.53, "bonded": "I to 1 Mo; Si to 1 Mo and 1 Si; C to 1 Mo (×2); C to 1 Mo and 1 Si; C to 1 Si"}, "top": {"eV_against_the_top_on_the_structures_mesh": 0.0, "parting_Si2–I3_Å": 3.39, "bonded": "Si to 1 Mo and 1 Si; I to 1 Si; C to 1 Mo (×2); C to 1 Mo and 1 Si; C to 1 Si"}, "after": {"eV_against_the_top_on_the_structures_mesh": -0.32, "parting_Si2–I3_Å": 5.64, "bonded": "Si to 1 Mo and 1 Si; I to 1 Mo; C to 1 Mo (×2); C to 1 Mo and 1 Si; C to 1 Si"}}, "at_the_top": {"bonds_to_the_slab_Å": {"Si2–Mo(s)": [2.42], "Si2–Si(s)": [2.91], "I3–Si(s)": [2.67], "C6–Mo(s)": [2.21], "C8–Si(s)": [2.13], "C8–Mo(s)": [2.5], "C10–Mo(s)": [2.2], "C12–Si(s)": [1.96]}, "own_bonds_Å": {"I1–Si2": 2.49, "Si2–C4": 1.91, "C4–C6": 1.53, "C6–C8": 1.48, "C8–C10": 1.52, "C4–C12": 1.54, "C10–C12": 1.54}, "bader_charge_e": -1.71, "bader_charges_e": {"I1": -0.49, "Si2": 1.13, "I3": -0.42, "C4": -0.61, "C6": -0.23, "C8": -0.45, "C10": -0.24, "C12": -0.57}, "work_function_eV": {"clean": 4.7, "with_it": 4.7}, "d_band_centre_of_the_bonded_atoms_when_clean_eV": -0.28, "largest_move_of_a_slab_atom_Å": 0.23, "structure_Å": "I1 0.00 0.00 3.62; Si2 0.83 -1.52 1.83; I3 -1.20 -4.14 2.55; C4 2.47 -2.28 2.46; H5 2.57 -2.30 3.56; C6 3.58 -1.45 1.81; H7 3.81 -0.48 2.25; C8 4.72 -2.37 1.57; H9 5.61 -2.14 2.20; C10 4.22 -3.80 1.62; H11 4.73 -4.43 2.36; C12 2.70 -3.66 1.82; H13 2.24 -4.51 2.35; Mo(s) 0.42 -1.54 -0.56; Si(s) 1.89 -3.55 0.04; Si(s) -1.95 -4.93 0.11; Mo(s) 3.68 -1.24 -0.40; Si(s) 6.06 -2.18 -0.07; Mo(s) 4.42 -4.41 -0.49"}}, "run_times": ["a search for a fragment's poses with the learned potential PET-MAD (85 atoms): 1,132 s on 16 vCPUs (Intel Xeon).", "a search for a step's saddles with the learned potential PET-MAD, 2 runs (85 atoms): 571 to 876 s each on 16 vCPUs (AMD EPYC, Intel Xeon).", "rev-vdW-DF2 search for a saddle and its ends in our DFT code, with the learned potential PET-MAD choosing the steps, 3 runs (85 atoms): 158 to 2,407 s each on 16 vCPUs (AMD EPYC).", "rev-vdW-DF2 relaxation of a slab in our DFT code (72 atoms): 31 s on 16 vCPUs (AMD EPYC).", "rev-vdW-DF2 single point on a slab in our DFT code, with a search for lower electronic states, 3 runs (72 to 85 atoms): 15 to 287 s each on 16 vCPUs (AMD EPYC).", "r²SCAN+rVV10 single point on a slab in our DFT code, with a search for lower electronic states, 2 runs (72 to 85 atoms): 108 to 273 s each on 16 vCPUs (AMD EPYC, Intel Xeon).", "optB88-vdW single point on a slab in our DFT code, with a search for lower electronic states, 2 runs (72 to 85 atoms): 43 to 131 s each on 16 vCPUs (AMD EPYC, Intel Xeon).", "RPBE single point on a slab in our DFT code, with a search for lower electronic states, 2 runs (72 to 85 atoms): 35 to 118 s each on 16 vCPUs (AMD EPYC, Intel Xeon).", "searches for saddles and their ends with a learned potential, and not DFT (85 atoms): 19 s on one shared H100.", "rev-vdW-DF2 force constants of an adsorbate by finite differences in our DFT code, 3 runs (85 atoms): 326 to 513 s each on 16 vCPUs (AMD EPYC)."]}